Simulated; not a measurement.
{"formula": "UBC", "space_group": "Cmcm", "property": "altermagnetism and spin splitting", "method": {"name": "r²SCAN", "program": "dft", "known_error": "Its classing of a given order agreed with a second analysis for all 137 antiferromagnets in our tests, so it is as sure as the calculated order and structure."}, "notes": ["The values leave out spin–orbit coupling.", "The remaining notes are on the crystal's structure and ground state.", "A partly filled 5f shell has several states in r²SCAN, and a calculation can end in one that is up to 0.1 eV per atom above the lowest, with another gap and another ranking of the magnetic orders. In our tests, r²SCAN's volumes for metals with moments on uranium ran from 4% too small to 7% too large. In our tests against measurement, r²SCAN bound uranium's carbides too weakly, by 0.05 to 0.3 eV per atom, and most where they have least carbon.", "The moments on uranium are the spins alone, without the orbital moment, which opposes the spin and is usually as large or larger. The real moments on uranium, and their order, may be quite different, and in many such metals they vanish.", "DFT can miss strong correlation in the 5f bands of uranium, so the real states at the Fermi level may be quite different.", "r²SCAN can give a metal moments that are too large, or that the real one lacks, and can choose the wrong order."], "values": {"is_altermagnet": false, "largest_spin_moment_within_a_sphere_μB": 0.96}, "structure": {"cell": {"a": 3.658, "b": 12.001, "c": 3.321}, "sites": [["U", "4c", 0, 0.1385, 0.25], ["B", "4c", 0, 0.4649, 0.25], ["C", "4c", 0, 0.3342, 0.25]], "relaxed_in": "r²SCAN", "starting_structure": "a calculated one from the Materials Project"}, "ground_state": {"method": "r²SCAN", "program": "dft", "energy_above_hull_meV_per_atom": 0, "magnetic_order": "antiferromagnetic"}, "notes_on_the_results": {"notes": ["In the calculated order, spins are parallel out to 3.32 Å, and opposed in half of the U–U pairs at 3.64 Å and in all at 3.66 Å. The real crystal's pattern can be another.", "It isn't an altermagnet, since a translation takes one spin's atoms to the other's, which makes the two spins' bands the same at every k-point. None of the orders that were searched is one."]}}